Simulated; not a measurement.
{"film": "hydrogenated amorphous carbon (a-C:H) with 36% H", "guest": "Cu", "method": "Plane-wave PAW DFT in our DFT code, at Γ, in fixed periodic cells with one added atom of the guest. Many starts were proposed by a learned potential, and r²SCAN found every structure here, with a cutoff of 330 eV, coarse grids and a held total spin. Energies are single points at those structures, with a free spin and the program's search for lower electronic states, in r²SCAN, r²SCAN+rVV10 and PBEsol at 570 eV, and in HSE06 and DD-PBE0 at 510 eV. (The cutoffs are smooth, and the program's warnings quote their upper ends, 10% higher.) Another method may prefer another site, spin or path than r²SCAN's. DD-PBE0 is PBE0 with 1/ε∞ of exact exchange, here 0.27. A full shell with a wide gap was tested for a magnetic state only in r²SCAN. There is no spin–orbit coupling, and no thermal or zero-point term. A cell's highest filled and lowest empty Kohn–Sham levels are given where they lie at the guest, shifted for its images, which can put them outside the gap.", "cells": "The film is modelled by 5 periodic cells, with no surface, which were chosen from 12 for a low energy and a wide gap. Each was built from chosen groups, with no dangling bond, by Wooten, Winer and Weaire's bond switching on our own rough springs, at a chosen 1.75 g/cm³, so its chemistry is assumed, and a deposited film has more defects. The learned potential PET-MAD-S 1.6 then relaxed each, with or without a brief anneal, and kept whichever of 20 or more local disturbances lowered it, and r²SCAN+rVV10 relaxed it to zero stress. This record uses 2 of them.", "check_against_measurements": "We found no measured energy of solution or charge level to check these against. Ten ions' bonds in silica, two silicate glasses and As₂Se₃ were a mean of 3.7% from those in X-ray absorption, and mostly too long, which missed our mark of 3%. The measured ions have compensating charges nearby, which these lack, and six are in a glass of another composition.", "known_errors": "Cells scatter by a median 0.14 eV, and in 10 trials another seed's first search moved the stablest energy by a mean of 0.15 eV (each about 6% of a typical one), and at worst by 0.65 eV. In cells four times as large, 9 energies at charge +1 moved by a mean of 0.02 eV (about 1%), 16 at +2 by 0.10 eV (2%), and 10 at higher charges by 0.25 eV (5%), and at worst by 0.53 eV. About a tenth of charged sites have a potential that is centred away from the guest, and can be further off. VASP's r²SCAN, at the same structures, differed from 21 energies of solution by a mean of 0.04 eV (1.5%). A search twice as hard found a site over 0.1 eV lower for 16 of 81 charges, and ended that much higher for 3. Real films have rarer and deeper sites, and other defects, than a few small cells do, and their density may differ.", "film_alone": {"atoms_in_a_cell": {"C": 96, "H": 54}, "density_g_per_cm3": 1.75, "r²SCAN_permittivity_at_Γ_as_a_median_of_three_cells": {"static": 3.82, "optical": 3.73}, "gap_at_Γ_eV": {"r²SCAN": 2.42, "r²SCAN+rVV10": 2.41, "PBEsol": 2.22, "HSE06": 3.15, "DD-PBE0": 4.03}}, "definitions": "An energy of solution is that of moving one atom from its own crystal (fcc Cu, relaxed in each semilocal method on a dense mesh), or from the vacuum, to the lowest site found in a cell. Any electrons go to or from the middle of that method's gap. A real contact sets another Fermi level, and each eV higher adds the charge × 1 eV, so a negative energy needn't mean that the metal dissolves. A charge is the whole cell's, and needn't be the guest's oxidation state. Its images are corrected by Kumagai and Oba's scheme. Charges from −1 to +2 were tried. A learned potential relaxed over 100 starts in a cell, in its voids and its bonds, and at each charge r²SCAN relaxed the lowest few and some others. The guest replaces no atom, so a slow reaction with the film could end lower. A charge has values only if r²SCAN leaves no loose electron, hole or spin in the film in at least half of the cells, though the film's own bonds may take up or give a pair of electrons. A level under 0 or over the gap lies in a band. Two of the film's atoms count as bonded up to 0.33 Å over their covalent radii's sum, unless both are Si, Ge, B or P and they share two or more N, O or C neighbours. A bond is listed as broken or made only if their distance also changes by over 0.5 Å, and a metal's contacts with metals, Si or Ge aren't listed.", "stablest_charge_at_mid-gap": {"r²SCAN": "0", "r²SCAN+rVV10": "0", "PBEsol": "0", "HSE06": "0", "DD-PBE0": "0"}, "its_mean_energy_of_solution_eV": {"from_its_crystal": {"r²SCAN": 1.7, "r²SCAN+rVV10": 1.62, "PBEsol": 1.65}, "from_the_free_atom": {"r²SCAN+rVV10": -2.52, "PBEsol": -2.43, "HSE06": -1.34, "DD-PBE0": -1.31}}, "references'_moments_μB": {"the_free_atom": 1.0}, "mean_charge_levels_over_the_valence_edge_eV": {"r²SCAN": {"+1/0": 0.75}, "r²SCAN+rVV10": {"+1/0": 0.73, "0/−1": 2.19}, "PBEsol": {"+1/0": 0.64, "0/−1": 1.91}, "HSE06": {"+1/0": 1.27, "0/−1": 2.65}, "DD-PBE0": {"+1/0": 1.72}}, "methods_agree_on": {"the_stablest_charge": true, "the_sign_from_its_crystal": true, "the_sign_from_the_free_atom": true}, "by_charge": {"−1": {"mean_from_its_crystal_eV": {"r²SCAN+rVV10": 2.6, "PBEsol": 2.45}, "mean_from_the_free_atom_eV": {"r²SCAN+rVV10": -1.53, "PBEsol": -1.62, "HSE06": -0.26, "DD-PBE0": -0.22}, "r²SCAN_lowest_sites": {"cell 1": {"charge_correction_in_that_eV": 0.46, "film's_bonds_changed": {"broken": {"C–H": 1}, "made": {"C–H": 1}}, "neighbours_Å": "C 1.92, C 1.97, C 1.97, C 2.02", "guest's_Bader_charge_e": 0.39, "cell's_moment_μB": 0, "highest_filled_level": {"over_the_film's_valence_edge_eV": 3.08, "share_on_the_guest": 0.23}, "atoms_within_3.6_Å_of_the_guest_xyz": "C 0.18 -1.77 0.73; C 0.33 0.48 -1.88; C 1.00 -0.76 -1.52; C -0.70 -1.01 1.60; H -1.77 -1.09 1.36; H 1.16 -2.01 1.14; H 0.76 2.44 0.48; H 0.95 1.34 -2.05; C 0.15 -1.99 -1.87; C -0.24 -2.69 -0.48; C 2.50 -0.89 -1.43; H -1.75 2.46 0.16; C -0.78 0.22 -2.92; H 2.79 -1.29 -0.46; C -0.45 -0.78 3.05; C -1.01 -1.36 -2.80; C -2.79 -0.21 -1.70; H 2.95 0.11 -1.47; C -2.28 -1.44 -1.98; C -2.13 0.76 -2.54; H -2.34 0.69 2.37; H -0.13 1.35 3.27; C 0.65 3.31 1.16; C -1.67 -3.14 -0.45; H 0.29 2.89 2.10"}, "cell 2": {"from_its_crystal_eV": 2.26, "charge_correction_in_that_eV": 0.45, "film's_bonds_changed": {"broken": {"C–H": 1}, "made": {"C–H": 1, "C–C": 1}}, "neighbours_Å": "H 1.85, H 1.85, C 2.01, C 2.10, C 2.33", "guest's_Bader_charge_e": 0.43, "cell's_moment_μB": 0, "highest_filled_level": {"over_the_film's_valence_edge_eV": 1.61, "share_on_the_guest": 0.41}}}}, "0": {"mean_from_its_crystal_eV": {"r²SCAN": 1.7, "r²SCAN+rVV10": 1.62, "PBEsol": 1.65}, "mean_from_the_free_atom_eV": {"r²SCAN+rVV10": -2.52, "PBEsol": -2.43, "HSE06": -1.34, "DD-PBE0": -1.31}, "r²SCAN_lowest_sites": {"cell 1": {"from_its_crystal_eV": 1.87, "film's_bonds_changed": {"broken": {"C–H": 1}, "made": {"C–H": 1}}, "neighbours_Å": "C 1.97, C 2.00, C 2.06, C 2.06", "guest's_Bader_charge_e": 0.44, "cell's_moment_μB": 1.0, "guest's_Hirshfeld_moment_μB": 0.29, "highest_filled_level": {"over_the_film's_valence_edge_eV": 1.38, "share_on_the_guest": 0.26}, "lowest_empty_level": {"over_the_film's_valence_edge_eV": 2.22, "share_on_the_guest": 0.21}, "atoms_within_3.6_Å_of_the_guest_xyz": "C 0.24 -1.81 0.75; C 0.41 0.42 -1.92; C 1.06 -0.79 -1.57; C -0.62 -1.10 1.62; H -1.69 -1.15 1.37; H 1.25 -1.97 1.10; H 0.99 1.33 -1.99; H 0.86 2.44 0.45; C -0.18 -2.71 -0.46; C 0.21 -2.01 -1.88; H -1.69 2.45 0.19; C -0.73 0.18 -2.92; C 2.55 -0.95 -1.39; H 2.76 -1.40 -0.43; C -0.35 -0.81 3.06; C -2.74 -0.24 -1.70; C -0.96 -1.39 -2.79; C -2.22 -1.47 -1.97; H 3.02 0.04 -1.36; C -2.07 0.73 -2.53; H -2.28 0.63 2.38; H 0.36 2.84 2.09; H -0.06 1.33 3.29; C 0.72 3.28 1.16; C -1.60 -3.17 -0.43"}, "cell 2": {"from_its_crystal_eV": 1.52, "film's_bonds_changed": "none", "neighbours_Å": "H 2.04, C 2.06, C 2.07, C 2.10, C 2.16, C 2.45", "guest's_Bader_charge_e": 0.54, "cell's_moment_μB": 1.0, "guest's_Hirshfeld_moment_μB": 0.11}}}, "+1": {"mean_from_its_crystal_eV": {"r²SCAN": 2.16, "r²SCAN+rVV10": 2.09, "PBEsol": 2.12}, "mean_from_the_free_atom_eV": {"r²SCAN": -1.74, "r²SCAN+rVV10": -2.05, "PBEsol": -1.95, "HSE06": -1.03, "DD-PBE0": -1.02}, "r²SCAN_lowest_sites": {"cell 1": {"from_its_crystal_eV": 2.34, "charge_correction_in_that_eV": 0.46, "film's_bonds_changed": {"broken": {"C–H": 1}, "made": {"C–H": 1}}, "neighbours_Å": "C 2.01, C 2.06, C 2.12, C 2.14", "guest's_Bader_charge_e": 0.62, "cell's_moment_μB": 0, "lowest_empty_level": {"over_the_film's_valence_edge_eV": 0.42, "share_on_the_guest": 0.25}, "atoms_within_3.6_Å_of_the_guest_xyz": "C 0.24 -1.83 0.80; C 0.48 0.38 -1.96; C 1.11 -0.80 -1.62; C -0.61 -1.17 1.68; H -1.67 -1.17 1.41; H 1.27 -1.94 1.13; H 1.03 1.32 -1.97; H 0.92 2.43 0.43; C -0.14 -2.70 -0.43; C 0.24 -2.01 -1.87; H -1.66 2.44 0.23; C -0.70 0.16 -2.91; C 2.57 -0.98 -1.35; H 2.70 -1.50 -0.40; C -2.70 -0.25 -1.67; C -0.31 -0.83 3.09; C -0.93 -1.41 -2.78; C -2.18 -1.48 -1.93; C -2.03 0.73 -2.49; H 3.07 -0.02 -1.25; H -2.27 0.60 2.41; H 0.41 2.78 2.08; C 0.77 3.25 1.16; C -1.56 -3.17 -0.41; H -0.03 1.31 3.31"}, "cell 2": {"from_its_crystal_eV": 1.98, "charge_correction_in_that_eV": 0.43, "film's_bonds_changed": "none", "neighbours_Å": "H 2.03, C 2.13, C 2.14, C 2.16, C 2.18, C 2.44", "guest's_Bader_charge_e": 0.6, "cell's_moment_μB": 0}}}}, "charges_with_no_value": {"+2": "In r²SCAN a hole lies in the film, or in a new bond between its anions, in most or all of the cells."}, "doubts": ["Some of these results are doubtful; see the notes after them."], "notes_on_the_results": {"doubts": ["At charge −1 in cell 1, the film ends 1.11 eV lower in r²SCAN once the guest is taken out again, and that gain isn't counted.", "At charge 0 in cell 1, the film ends 1.11 eV lower in r²SCAN once the guest is taken out again, and that gain isn't counted.", "At charge +1 in cell 1, the film ends 1.11 eV lower in r²SCAN once the guest is taken out again, and that gain isn't counted."]}, "run_times": ["the guest's starting places, by geometry alone, 2 runs: 22 to 25 s each on 4 vCPUs (AMD EPYC).", "relaxations with a learned potential, and not DFT, 16 runs (151 atoms): 4 to 28 s each on one shared H100.", "relaxations at each charge, in r²SCAN at the searches' cutoff, in our DFT code, 2 runs (151 atoms): 67 to 68 s each on one H200.", "single points in r²SCAN, then r²SCAN+rVV10, then PBEsol, with the search for lower states, in our DFT code, 8 runs (150 to 151 atoms): 64 to 369 s each on 8 vCPUs (AMD EPYC).", "single points in HSE06, then DD-PBE0, with the search for lower states, in our DFT code, 8 runs (150 to 151 atoms): 14 to 34 s each on one H200.", "relaxations at each charge, in r²SCAN at the searches' cutoff, in our DFT code (151 atoms): 306 s on 4 vCPUs (AMD EPYC).", "relaxations of the film with the guest taken out, in r²SCAN at the searches' cutoff, in our DFT code, 5 runs (150 atoms): 52 to 201 s each on 4 vCPUs (AMD EPYC, AMD EPYC 9755).", "single points in r²SCAN, with the search for lower states, in our DFT code, 5 runs (150 atoms): 63 to 134 s each on 8 vCPUs (AMD EPYC, AMD EPYC 9755).", "the free atom in r²SCAN, in our DFT code (1 atoms): 21 s on 8 vCPUs (AMD EPYC).", "the free atom in r²SCAN+rVV10, in our DFT code (1 atoms): 31 s on 8 vCPUs (AMD EPYC).", "the free atom in PBEsol, in our DFT code (1 atoms): 10 s on 8 vCPUs (AMD EPYC).", "the free atom in HSE06, in our DFT code (1 atoms): 35 s on 8 vCPUs (AMD EPYC).", "the free atom in DD-PBE0, in our DFT code (1 atoms): 33 s on 8 vCPUs (AMD EPYC).", "the guest's own crystal, relaxed in r²SCAN, in our DFT code (1 atoms): 8 s on 8 vCPUs (AMD EPYC).", "the guest's own crystal, relaxed in r²SCAN+rVV10, in our DFT code (1 atoms): 10 s on 8 vCPUs (AMD EPYC).", "the guest's own crystal, relaxed in PBEsol, in our DFT code (1 atoms): 7 s on 8 vCPUs (AMD EPYC)."]}